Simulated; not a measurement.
{"formula": "Mn5Al8", "space_group": "I-43m", "property": "magnetic moments under pressure", "method": {"name": "r²SCAN, from cells of slightly less and more volume with the shape and atoms relaxed, at 0 K", "program": "dft", "known_error": "In our tests of r²SCAN on three strongly magnetic metals, the net moment's fall with pressure was within 12% of the measured one in two of them, but three times too small in YFe₂, and in 29 crystals whose d ln m/d ln V was 1 or more, another meta-GGA found no magnetic order in half, and typically differed by a factor of two in the rest."}, "notes": ["r²SCAN can give V, Cr or Mn moments that are too large, or that the real metal lacks, and may then make it far too soft. In one test, on ten metals in which a third or more of the atoms were of those elements and had at least 1 μB, three bulk moduli were 24 to 43% below the measured ones, and the rest within 18%.", "The remaining notes are on the crystal's structure and ground state.", "r²SCAN can give a metal moments that are too large, or that the real one lacks, and can choose the wrong order.", "r²SCAN's large moments on Mn made several metals' volumes over 5% too large in our tests."], "structure": {"cell": {"a": 9.038}, "sites": [["Mn", "8c", 0.1737, 0.1737, 0.1737], ["Mn", "12e", 0.3536, 0, 0], ["Al", "8c", 0.3926, 0.3926, 0.3926], ["Al", "24g", 0.1869, 0.1869, 0.4678]], "relaxed_in": "r²SCAN", "starting_structure": "a calculated one from the Alexandria database"}, "values": {"log_moment_slope_with_log_volume": 1.04, "hydrostatic_bulk_modulus_GPa": 104}, "ground_state": {"method": "r²SCAN", "program": "dft", "energy_above_hull_meV_per_atom": 11, "magnetic_order": "antiferromagnetic"}, "notes_on_the_results": {"notes": ["With 2% less and more volume (steps of 0.02 in ln V), and the shape and atoms relaxed, in the same magnetic order, the pressure changes by +2.18 and −1.99 GPa, which is a bulk modulus of 104 GPa.", "The integral of the spin density's size, which is 1.32 μB per atom, changes by −2.09% when squeezed and by +2.07% when stretched, so d ln m/d ln V is 1.04."]}, "run_times": {"this_property": ["r²SCAN relaxation in a fixed cell, 3 runs (52 atoms, 128 k-points, spin-polarised): from 50 s (2 steps) to 79 s (4 steps) on 16 vCPUs (AMD EPYC), summing to 3.4 min."]}}